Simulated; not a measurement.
{"formula": "NbO2", "space_group": "P4_2/mnm", "property": "vacancy", "of": {"defect": "O vacancy", "charge": 0}, "method": {"name": "r²SCAN supercell, relaxed in a fixed cell", "program": "dft", "known_error": "In 25 pure metals the vacancy's energy was 0.3 eV from the measured one on average and up to 1.1 eV off, and O's in twelve oxides 0.8 eV and up to 1.9; no alloy or metallic compound was checked, and of magnetic compounds only two oxides, whose O vacancies were 0.3 and 0.9 eV too high."}, "notes": ["The remaining notes are on the crystal's structure and ground state.", "A real form can lie above another if it is made at high pressure or temperature. DFT can also misrank two forms, as r²SCAN puts rutile above anatase, and hcp Co above bcc."], "values": {"formation_energy_with_its_atom_put_in_its_element_eV": null, "element_as": null, "change_of_net_moment_muB": null}, "structure": {"cell": {"a": 4.94, "c": 2.895}, "sites": [["Nb", "2a", 0, 0, 0], ["O", "4f", 0.2873, 0.2873, 0]], "relaxed_in": "r²SCAN", "starting_structure": "a calculated one from the Materials Project"}, "ground_state": {"method": "r²SCAN", "program": "dft", "energy_above_hull_meV_per_atom": 51, "magnetic_order": "none"}, "notes_on_the_results": {"notes": ["Its energy isn't settled. The crystal itself has a lower form, into which the defect lets it relax. With the atom put back, the supercell of 72 atoms relaxes to 11 meV per atom under the crystal, or 0.81 eV in all. There Nb has moved furthest, by 0.17 Å, and to within 0.1 Å the space group is Fmmm. In a supercell of 72 atoms that repeats every 9.9 Å, the calculation gave 5.77 eV for the vacancy, against O₂ molecules. The vacancy is set against the supercell relaxed without it, which lies 0.81 eV under the undistorted crystal. The cell's net moment changed by 0.12 μB. A lone vacancy's energy in this crystal may be very different, so nothing here counts as a value. A learned potential (PET-OMat) finds the crystal itself ready to distort, as DFT does, so DFT started from the undistorted crystal. Other minima weren't looked for, and one may be lower.", "The remaining notes are on the crystal's structure and ground state.", "The crystal lies 51 meV per atom above another structure of this formula, one from the Materials Project in space group I4_1/a."]}, "run_times": {"this_property": ["The learned potential PET-OMat, relaxations of a supercell with a vacancy (71 atoms, 1 defect position): 49 s on 16 vCPUs (AMD EPYC).", "r²SCAN relaxation in a fixed cell (71 atoms, 16 k-points, 16 steps): 3.3 min on 4 vCPUs (AMD EPYC 9R45).", "r²SCAN relaxation in a fixed cell, 2 runs (16 k-points): 60 s (72 atoms, 11 steps) and 80 s (71 atoms, spin-polarised, 9 steps) on 16 vCPUs.", "r²SCAN single point, 4 runs: from 5 s (6 atoms, 192 k-points) to 9.1 min (71 atoms, 16 k-points, spin-polarised) on 4 vCPUs, summing to 12 min.", "r²SCAN single point (71 atoms, 200 k-points, spin-polarised): 11 s on one H100 GPU.", "r²SCAN single point (72 atoms, 200 k-points): 2.6 min on 16 vCPUs (Intel Xeon).", "Together these used 2.6 vCPU-hours and 11 s of an H100.", "Its runs, timed or not, include those on the perfect crystal, but not any shared ones behind its element's energy."]}}